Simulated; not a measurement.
{"material": "amorphous Sr₀.₆Sm₀.₄O₁.₂ on GaN", "family": "amorphous insulators on GaN and silicon carbide", "design": {"channel": "GaN", "host": "Sr", "guest": "Sm", "share": 0.4, "nitrogen": 0}, "what": "one cell of amorphous Sr₀.₆Sm₀.₄O₁.₂", "formula": "Sm18Sr27O54", "method": "Quenched from the melt with the learned potential PET-MAD, which also gave the vibrations, and relaxed with its cell in r²SCAN (our DFT code). The gap with vibrations is from one snapshot, so its difference from the gap at rest is noisy. A gap is at Γ. It passes over one filled level for every 20 anions, and up to as many empty ones that are spread over fewer than ten atoms. The optical permittivity is from r²SCAN in VASP.", "check_against_measurements": {"summary": "Barriers for holes were compared with 18 photoemission values from three groups, mostly of simple oxides on GaN. A change of insulator within one group's values was 0.63 eV off, against 1.03 eV for predicting no change, but among the metal oxides alone it was hardly better than predicting no change. Barriers for electrons failed the same check (1.6 eV off, no better than no change), and oxynitrides, the interface's own dipole and the other properties are unchecked.", "properties": {"barrier for holes": {"bar": "missed, with an error in a change of 0.63 eV, where 0.5 was allowed and predicting no change gives 1.03", "least_change_taken_as_resolved": "0.65 eV"}}, "failed": {"barrier for electrons": "an error in a change of 1.63 eV, against a bar of 0.50 and 1.60 for predicting no change"}}, "known_limit": "Against 12 measured cases on GaN and SiC, ten of this method's conduction edges were within about 0.8 eV, as often high as low. MgO's was about 3 eV too low, and that of an oxide of Al and Ti 1.5 eV too high. So a change in the barrier for electrons between insulators was no better than predicting none. Where our DFT code holds a lanthanide's 4f shell in the core, it uses pslibrary's PAW files with an added f projector. That projector was set by agreement with VASP, so a repeat in VASP isn't wholly independent.", "caveats": ["The learned potential treated Sm as Y. DFT has Sm with its 4f shell in the core, so the edges leave out any 4f levels.", "By our own rule, a cell is partly crystallised if its cations' strongest Bragg peak is over half a perfect crystal's. Glassy ones have 0.15 to 0.4 of it, and some lie between.", "The hybrid's gaps of these glasses can miss those of real films by about 2 eV either way. Silica's is 9.9 eV against a measured 8.9 (Afanas'ev and Stesmans, 2000), and MgO's barriers on GaN are 2.3 eV for holes and 0.1 for electrons, against a measured 1.2 and 2.8 (Supardan and colleagues, 2019)."], "quench_ps": 13.8, "partly_crystallised": false, "density_g_cm3": 5.157, "optical_permittivity_zz": 3.484, "gap_ev": {"r2scan": 2.573, "hse06": 3.493, "dielectric_dependent_pbe0": 4.515, "dielectric_dependent_pbe0_with_vibrations": 4.235}, "cations": {"Sm": {"anions_around": 5.556, "median_bond_angstrom": 2.34}, "Sr": {"anions_around": 5.074, "median_bond_angstrom": 2.492}}, "largest_force_left_ev_angstrom": 0.018, "structure_from_learned_potential": {"lattice_angstrom": [[12.255, 0.0, 0.0], [0.0, 12.255, 0.0], [0.0, 0.0, 12.255]], "sites_fractional": [["Sm", 0.8263, 0.2201, 0.93], ["O", 0.8886, 0.4143, 0.5615], ["O", 0.0005, 0.0199, 0.2332], ["Sr", 0.7545, 0.9371, 0.9728], ["Sm", 0.0394, 0.1428, 0.111], ["Sr", 0.6941, 0.4821, 0.9732], ["Sr", 0.3299, 0.7569, 0.6799], ["Sm", 0.0251, 0.432, 0.9273], ["O", 0.8676, 0.1338, 0.7682], ["O", 0.4268, 0.0237, 0.0422], ["O", 0.0499, 0.2403, 0.4553], ["Sr", 0.8416, 0.9082, 0.2666], ["O", 0.8377, 0.3969, 0.8565], ["Sr", 0.6361, 0.1939, 0.1363], ["O", 0.9232, 0.6926, 0.6436], ["Sr", 0.5266, 0.7434, 0.4449], ["Sr", 0.3571, 0.1721, 0.1579], ["O", 0.9689, 0.5974, 0.8654], ["Sm", 0.2027, 0.4262, 0.1937], ["Sr", 0.8949, 0.4167, 0.1672], ["O", 0.9138, 0.5146, 0.337], ["O", 0.7279, 0.5757, 0.6658], ["Sr", 0.9922, 0.2392, 0.655], ["O", 0.801, 0.5778, 0.1121], ["Sr", 0.3206, 0.4885, 0.4612], ["Sm", 0.2117, 0.4578, 0.7227], ["Sr", 0.762, 0.5435, 0.4592], ["O", 0.4373, 0.8395, 0.294], ["Sr", 0.2495, 0.0153, 0.6347], ["Sm", 0.0483, 0.7464, 0.7797], ["Sm", 0.4472, 0.2381, 0.6765], ["O", 0.5172, 0.0813, 0.2581], ["Sr", 0.4928, 0.4523, 0.2139], ["O", 0.2093, 0.4172, 0.9042], ["Sm", 0.0298, 0.6495, 0.2599], ["Sm", 0.6903, 0.6773, 0.2116], ["O", 0.8648, 0.9798, 0.4738], ["Sm", 0.5178, 0.9332, 0.1689], ["O", 0.1426, 0.5166, 0.3344], ["O", 0.8901, 0.8281, 0.8505], ["Sm", 0.8882, 0.6886, 0.9966], ["O", 0.753, 0.7477, 0.3838], ["O", 0.5283, 0.7264, 0.7363], ["O", 0.0464, 0.3959, 0.7526], ["O", 0.6671, 0.1206, 0.9602], ["Sr", 0.4041, 0.3993, 0.9494], ["Sr", 0.038, 0.0445, 0.4157], ["Sr", 0.1125, 0.6669, 0.5414], ["O", 0.1254, 0.1217, 0.7369], ["O", 0.3283, 0.5098, 0.1072], ["Sr", 0.0878, 0.882, 0.1143], ["Sr", 0.2012, 0.2091, 0.8846], ["Sr", 0.2101, 0.626, 0.9731], ["O", 0.7585, 0.321, 0.0761], ["O", 0.154, 0.0584, 0.0072], ["Sr", 0.236, 0.2229, 0.4021], ["Sm", 0.0221, 0.4154, 0.4448], ["O", 0.9908, 0.2824, 0.008], ["O", 0.682, 0.8652, 0.1546], ["O", 0.5712, 0.0998, 0.6975], ["O", 0.182, 0.7419, 0.2114], ["O", 0.1512, 0.47, 0.5561], ["O", 0.3971, 0.2173, 0.8428], ["O", 0.9316, 0.7705, 0.1501], ["O", 0.2391, 0.0214, 0.4117], ["O", 0.3814, 0.9595, 0.7772], ["Sr", 0.0028, 0.0068, 0.849], ["O", 0.5861, 0.9, 0.8819], ["Sm", 0.5401, 0.9066, 0.7011], ["Sm", 0.8629, 0.8094, 0.5074], ["O", 0.525, 0.532, 0.8828], ["Sm", 0.8863, 0.4978, 0.7157], ["O", 0.5572, 0.6384, 0.106], ["Sm", 0.5371, 0.7105, 0.9296], ["O", 0.9023, 0.0694, 0.0081], ["O", 0.3261, 0.6779, 0.4952], ["O", 0.014, 0.7676, 0.4042], ["Sr", 0.4394, 0.0342, 0.4325], ["O", 0.1951, 0.6278, 0.7564], ["O", 0.5962, 0.575, 0.3423], ["Sr", 0.759, 0.0599, 0.6292], ["O", 0.1148, 0.8038, 0.9337], ["O", 0.3869, 0.4128, 0.6592], ["O", 0.3587, 0.1725, 0.551], ["O", 0.1452, 0.8387, 0.6543], ["Sr", 0.2879, 0.917, 0.9389], ["O", 0.7241, 0.6878, 0.9194], ["O", 0.7179, 0.8665, 0.6368], ["Sm", 0.7597, 0.7362, 0.7495], ["O", 0.443, 0.8866, 0.5535], ["O", 0.3414, 0.3669, 0.3086], ["Sm", 0.5118, 0.074, 0.8899], ["O", 0.0574, 0.5233, 0.096], ["O", 0.3711, 0.749, 0.9878], ["Sr", 0.5401, 0.5389, 0.6988], ["O", 0.4857, 0.2999, 0.0938], ["Sr", 0.2506, 0.8287, 0.379], ["Sr", 0.3729, 0.6893, 0.1712], ["O", 0.1684, 0.2484, 0.1936]]}, "structure_after_r2scan": {"lattice_angstrom": [[12.249, 0.26, -0.014], [0.26, 12.462, 0.048], [-0.014, 0.048, 12.527]], "sites_fractional": [["Sm", 0.8286, 0.2201, 0.9294], ["O", 0.8859, 0.4102, 0.5643], ["O", 0.0005, 0.0183, 0.2337], ["Sr", 0.7639, 0.9481, 0.9772], ["Sm", 0.0468, 0.1432, 0.113], ["Sr", 0.6983, 0.4738, 0.9709], ["Sr", 0.3304, 0.7552, 0.6751], ["Sm", 0.0315, 0.4294, 0.937], ["O", 0.8728, 0.1349, 0.7637], ["O", 0.4372, 0.0102, 0.0287], ["O", 0.0581, 0.2405, 0.4593], ["Sr", 0.8383, 0.92, 0.2692], ["O", 0.8416, 0.399, 0.8576], ["Sr", 0.6304, 0.1705, 0.1318], ["O", 0.9223, 0.6934, 0.6455], ["Sr", 0.5087, 0.7349, 0.4403], ["Sr", 0.3438, 0.1509, 0.1339], ["O", 0.9821, 0.5929, 0.8631], ["Sm", 0.2094, 0.4276, 0.1965], ["Sr", 0.8862, 0.405, 0.1721], ["O", 0.8999, 0.5156, 0.3371], ["O", 0.7268, 0.5741, 0.6626], ["Sr", 0.9979, 0.2364, 0.6559], ["O", 0.7976, 0.5631, 0.1078], ["Sr", 0.3095, 0.4902, 0.4676], ["Sm", 0.2199, 0.4587, 0.7308], ["Sr", 0.7558, 0.5395, 0.4666], ["O", 0.4267, 0.8388, 0.3012], ["Sr", 0.25, 0.0104, 0.6283], ["Sm", 0.0517, 0.7461, 0.7818], ["Sm", 0.4494, 0.2384, 0.6628], ["O", 0.4811, 0.0801, 0.253], ["Sr", 0.4921, 0.4155, 0.2286], ["O", 0.218, 0.4206, 0.9188], ["Sm", 0.0249, 0.6473, 0.2578], ["Sm", 0.7022, 0.6629, 0.2252], ["O", 0.8605, 0.9846, 0.4704], ["Sm", 0.5224, 0.9243, 0.1662], ["O", 0.1403, 0.5176, 0.3388], ["O", 0.8868, 0.8224, 0.8579], ["Sm", 0.8866, 0.6785, 0.9963], ["O", 0.7408, 0.7476, 0.3844], ["O", 0.5306, 0.7256, 0.7353], ["O", 0.0646, 0.3702, 0.7666], ["O", 0.672, 0.1259, 0.9478], ["Sr", 0.4101, 0.3963, 0.9576], ["Sr", 0.0319, 0.0518, 0.4143], ["Sr", 0.1106, 0.6749, 0.5426], ["O", 0.1278, 0.1109, 0.7376], ["O", 0.3489, 0.5104, 0.1214], ["Sr", 0.0716, 0.879, 0.107], ["Sr", 0.2036, 0.2094, 0.8713], ["Sr", 0.2153, 0.6306, 0.9792], ["O", 0.7443, 0.3145, 0.0853], ["O", 0.1779, 0.0703, 0.0135], ["Sr", 0.2413, 0.2139, 0.3917], ["Sm", 0.0221, 0.4169, 0.4472], ["O", 0.9781, 0.2896, 0.0287], ["O", 0.693, 0.972, 0.1577], ["O", 0.5745, 0.0982, 0.6892], ["O", 0.1777, 0.7406, 0.1996], ["O", 0.1373, 0.4826, 0.57], ["O", 0.3961, 0.222, 0.8301], ["O", 0.9094, 0.7733, 0.1501], ["O", 0.2268, 0.0133, 0.4172], ["O", 0.3826, 0.958, 0.7751], ["Sr", 0.0057, 0.0029, 0.838], ["O", 0.6093, 0.8943, 0.8672], ["Sm", 0.541, 0.9074, 0.6891], ["Sm", 0.8564, 0.8111, 0.505], ["O", 0.5242, 0.5367, 0.8994], ["Sm", 0.8915, 0.4994, 0.7164], ["O", 0.5765, 0.74, 0.1195], ["Sm", 0.5406, 0.7243, 0.9289], ["O", 0.9212, 0.0672, 0.9962], ["O", 0.3166, 0.6786, 0.4917], ["O", 0.0136, 0.7666, 0.4013], ["Sr", 0.4264, 0.0177, 0.4211], ["O", 0.208, 0.6299, 0.7656], ["O", 0.5946, 0.5627, 0.3281], ["Sr", 0.762, 0.0613, 0.6305], ["O", 0.1178, 0.813, 0.9327], ["O", 0.3936, 0.4213, 0.6508], ["O", 0.3548, 0.1636, 0.5468], ["O", 0.1442, 0.8379, 0.6538], ["Sr", 0.2892, 0.9172, 0.9353], ["O", 0.7259, 0.6658, 0.9139], ["O", 0.7228, 0.8722, 0.6306], ["Sm", 0.7563, 0.7404, 0.7515], ["O", 0.4355, 0.8773, 0.55], ["O", 0.3383, 0.3704, 0.324], ["Sm", 0.516, 0.0726, 0.8796], ["O", 0.0548, 0.5299, 0.1003], ["O", 0.3677, 0.7468, 0.9901], ["Sr", 0.5441, 0.5382, 0.7152], ["O", 0.4699, 0.2828, 0.0955], ["Sr", 0.235, 0.8269, 0.3694], ["Sr", 0.3822, 0.6922, 0.1718], ["O", 0.1707, 0.2503, 0.2006]]}, "run_times": ["r²SCAN and HSE06 on the channel's crystal in our DFT code (4 atoms): 11 s on 16 vCPUs (Intel Xeon).", "melt, quench and vibrations of the glass with PET-MAD, 6 runs (99 atoms): 731 to 2,179 s each on 4 vCPUs (AMD EPYC, Intel Xeon).", "r²SCAN relaxation of the glass in our DFT code, 6 runs (99 atoms): 181 to 901 s each on 16 vCPUs (Intel Xeon).", "levels of the glass in our DFT code, once with HSE06 and twice with dielectric-dependent PBE0, 6 runs (99 atoms): 535 to 1,713 s each on 16 vCPUs (Intel Xeon).", "melt and quench of the insulator on the channel with PET-MAD, 10 runs (276 atoms): 466 to 3,354 s each on 16 vCPUs (AMD EPYC, Intel Xeon).", "r²SCAN relaxation of the stack in our DFT code, 10 runs (366 atoms): 627 to 1,033 s each on 16 vCPUs (Intel Xeon)."]}